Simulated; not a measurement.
{"formula": "BaHfSe3", "space_group": "C2/c", "property": "band gap under pressure", "method": {"name": "r²SCAN+rVV10, from cells of slightly less and more volume with the shape and atoms relaxed, at 0 K", "program": "dft", "known_error": "In our tests of r²SCAN on nine mostly stiff crystals without moments, the gap's dE/d ln V was on average 1.0 eV from the measured one and its dE/dP 7 meV per GPa, though a soft crystal's error per GPa can be many times that."}, "notes": ["The remaining notes are on the crystal's structure and ground state.", "The ground state's two gaps alone don't show whether spin–orbit coupling has inverted the bands.", "With spin–orbit coupling a gap in r²SCAN+rVV10 is usually too narrow, unless the bands are inverted, so it needn't be nearer the real one than the gap without."], "caution": "Some of these results are doubtful; see the notes after them.", "values": {"gap_slope_with_pressure_meV_per_GPa": -117, "gap_slope_with_log_volume_eV": 4.8, "least_direct_gap_slope_with_log_volume_eV": 4.8, "hydrostatic_bulk_modulus_GPa": 41.1}, "structure": {"cell": {"a": 7.156, "b": 12.408, "c": 6.467, "beta": 100.46}, "sites": [["Ba", "4e", 0, 0.3238, 0.25], ["Hf", "4a", 0, 0, 0], ["Se", "4e", 0, 0.8285, 0.25], ["Se", "8f", 0.2388, 0.4167, 0.6973]], "relaxed_in": "r²SCAN+rVV10", "starting_structure": "a calculated one from the Alexandria database"}, "ground_state": {"method": "r²SCAN+rVV10", "program": "dft", "energy_above_hull_meV_per_atom": 44, "band_gap_eV": 0.19, "band_gap_with_spin_orbit_eV": 0.05, "magnetic_order": "none"}, "notes_on_the_results": {"notes": ["With 1% less and more volume (steps of 0.01 in ln V), and the shape and atoms relaxed, the pressure changes by +0.42 and −0.40 GPa, which is a bulk modulus of 41.1 GPa. Each 1% of volume changes a by 0.44%, b by 0.33% and c by 0.27%, and the angles too.", "The r²SCAN+rVV10 gap changes by −49 meV when squeezed and by +47 meV when stretched, so dE/d ln V is 4.80 eV and dE/dP is −116.8 meV per GPa.", "The gap stays direct, so the least direct gap has nearly the same slope.", "In this method a strain lowers the structure's energy, so it is mechanically unstable, and these results are for it with its symmetry kept.", "Spin–orbit coupling more than halves the gap in r²SCAN+rVV10, so these values, which leave it out, may be far off.", "The remaining notes are on the crystal's structure and ground state.", "The crystal lies 44 meV per atom above another structure of this formula, one from our own calculations in space group Pnma.", "In r²SCAN+rVV10, a gap as narrow as this crystal's is often half the real one, or less."]}, "run_times": {"this_property": ["r²SCAN+rVV10 relaxation in a fixed cell, 7 runs (10 atoms, 135 k-points): from 8 s (1 step) to 18 s (3 steps) on 16 vCPUs, summing to 90 s.", "r²SCAN+rVV10 single point with band energies, 3 runs (10 atoms, 80 k-points, bands at 146 k-points): 15 to 18 s each on 16 vCPUs (AMD EPYC), summing to 48 s.", "Together these used 37 vCPU-minutes."]}}